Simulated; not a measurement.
{"material": "amorphous Al₀.₈Ba₀.₂O₁.₄ on 4H-SiC", "family": "amorphous insulators on GaN and silicon carbide", "design": {"channel": "4H-SiC", "host": "Al", "guest": "Ba", "share": 0.2, "nitrogen": 0}, "what": "one periodic stack of amorphous Al₀.₈Ba₀.₂O₁.₄ and 4H-SiC(0001), with two interfaces", "formula": "Al36Ba9C120H24O75Si120", "method": "Quenched from the melt with the learned potential PET-MAD, and partly relaxed in r²SCAN with the channel's inner planes held. The barriers use this stack's line-up, HSE06 edges for the channel, and dielectric-dependent PBE0 edges for the vibrating glass. The channel is two mirrored halves, whose backs are capped with hydrogen and face each other across a gap.", "check_against_measurements": {"summary": "Barriers for holes were compared with 18 photoemission values from three groups, mostly of simple oxides on GaN. A change of insulator within one group's values was 0.63 eV off, against 1.03 eV for predicting no change, but among the metal oxides alone it was hardly better than predicting no change. Barriers for electrons failed the same check (1.6 eV off, no better than no change), and oxynitrides, the interface's own dipole and the other properties are unchecked.", "properties": {"barrier for holes": {"bar": "missed, with an error in a change of 0.63 eV, where 0.5 was allowed and predicting no change gives 1.03", "least_change_taken_as_resolved": "0.65 eV"}}, "failed": {"barrier for electrons": "an error in a change of 1.63 eV, against a bar of 0.50 and 1.60 for predicting no change"}}, "known_limit": "Against 12 measured cases on GaN and SiC, ten of this method's conduction edges were within about 0.8 eV, as often high as low. MgO's was about 3 eV too low, and that of an oxide of Al and Ti 1.5 eV too high. So a change in the barrier for electrons between insulators was no better than predicting none.", "caveats": ["By our own rule, a cell is partly crystallised if its cations' strongest Bragg peak is over half a perfect crystal's. Glassy ones have 0.15 to 0.4 of it, and some lie between.", "The hybrid's gaps of these glasses can miss those of real films by about 2 eV either way. Silica's is 9.9 eV against a measured 8.9 (Afanas'ev and Stesmans, 2000), and MgO's barriers on GaN are 2.3 eV for holes and 0.1 for electrons, against a measured 1.2 and 2.8 (Supardan and colleagues, 2019)."], "against_photoemission": "This very pair wasn't compared. In the check's Al₂O₃ on 4H-SiC, the insulator's conduction edge over the channel's valence edge is 0.82 eV below one group's measured value, and the barrier for holes is 0.71 eV above one group's measured value. This design may miss by another amount.", "quench_ps": 13.8, "partly_crystallised": false, "strongest_bragg_peak_of_the_cations": 0.176, "barriers_ev": {"electrons": 0.149, "holes": 3.649}, "r2scan_gap_at_one_k_point_ev": 1.928, "largest_force_left_ev_angstrom": 0.038, "structure_from_learned_potential": {"lattice_angstrom": [[9.228, 5.328, 0.0], [-9.228, 5.328, 0.0], [0.0, 0.0, 47.246]], "sites_fractional": [["Si", 0.0052, 0.5021, 0.5814], ["Si", 0.1668, 0.8418, 0.5813], ["Si", 0.9993, 0.0025, 0.5789], ["Si", 0.1655, 0.3337, 0.5809], ["Si", 0.3329, 0.668, 0.5798], ["Si", 0.3415, 0.1729, 0.5792], ["Si", 0.5023, 0.5083, 0.5794], ["Si", 0.6722, 0.8387, 0.5779], ["Si", 0.5022, 0.0033, 0.5818], ["Si", 0.6665, 0.3397, 0.5818], ["Si", 0.8341, 0.6741, 0.5806], ["Si", 0.8329, 0.171, 0.579], ["C", 0.1684, 0.673, 0.5681], ["C", 0.3363, 0.0031, 0.5671], ["C", 0.1698, 0.1692, 0.5674], ["C", 0.3308, 0.501, 0.5667], ["C", 0.5009, 0.8353, 0.5674], ["C", 0.5027, 0.3405, 0.5668], ["C", 0.668, 0.6711, 0.5654], ["C", 0.8357, 0.0046, 0.5656], ["C", 0.6653, 0.1712, 0.5674], ["C", 0.8368, 0.5035, 0.5686], ["C", 0.0019, 0.838, 0.5662], ["C", 0.002, 0.3363, 0.5666], ["Si", 0.1667, 0.6679, 0.5273], ["Si", 0.3338, 0.0002, 0.5271], ["Si", 0.1672, 0.1671, 0.5269], ["Si", 0.3325, 0.4999, 0.5268], ["Si", 0.4997, 0.8335, 0.5269], ["Si", 0.5007, 0.3345, 0.5268], ["Si", 0.667, 0.6672, 0.5263], ["Si", 0.8338, 0.0004, 0.5261], ["Si", 0.6659, 0.1677, 0.5273], ["Si", 0.8339, 0.5002, 0.5278], ["Si", 0.0004, 0.834, 0.5268], ["Si", 0.0004, 0.3342, 0.5269], ["C", 0.1667, 0.5, 0.5135], ["C", 0.3333, 0.8333, 0.5135], ["C", 0.1667, 1.0, 0.5135], ["C", 0.3333, 0.3333, 0.5135], ["C", 0.5, 0.6667, 0.5135], ["C", 0.5, 0.1667, 0.5135], ["C", 0.6667, 0.5, 0.5135], ["C", 0.8333, 0.8333, 0.5135], ["C", 0.6667, 1.0, 0.5135], ["C", 0.8333, 0.3333, 0.5135], ["C", 0.0, 0.6667, 0.5135], ["C", 0.0, 0.1667, 0.5135], ["Si", 0.1667, 0.5, 0.4734], ["Si", 0.3333, 0.8333, 0.4734], ["Si", 0.1667, 1.0, 0.4734], ["Si", 0.3333, 0.3333, 0.4734], ["Si", 0.5, 0.6667, 0.4734], ["Si", 0.5, 0.1667, 0.4734], ["Si", 0.6667, 0.5, 0.4734], ["Si", 0.8333, 0.8333, 0.4734], ["Si", 0.6667, 1.0, 0.4734], ["Si", 0.8333, 0.3333, 0.4734], ["Si", 0.0, 0.6667, 0.4734], ["Si", 0.0, 0.1667, 0.4734], ["C", 0.1667, 0.6667, 0.4601], ["C", 0.3333, 0.0, 0.4601], ["C", 0.1667, 0.1667, 0.4601], ["C", 0.3333, 0.5, 0.4601], ["C", 0.5, 0.8333, 0.4601], ["C", 0.5, 0.3333, 0.4601], ["C", 0.6667, 0.6667, 0.4601], ["C", 0.8333, 0.0, 0.4601], ["C", 0.6667, 0.1667, 0.4601], ["C", 0.8333, 0.5, 0.4601], ["C", 0.0, 0.8333, 0.4601], ["C", 0.0, 0.3333, 0.4601], ["Si", 0.1667, 0.6667, 0.4201], ["Si", 0.3333, 0.0, 0.4201], ["Si", 0.1667, 0.1667, 0.4201], ["Si", 0.3333, 0.5, 0.4201], ["Si", 0.5, 0.8333, 0.4201], ["Si", 0.5, 0.3333, 0.4201], ["Si", 0.6667, 0.6667, 0.4201], ["Si", 0.8333, 0.0, 0.4201], ["Si", 0.6667, 0.1667, 0.4201], ["Si", 0.8333, 0.5, 0.4201], ["Si", 0.0, 0.8333, 0.4201], ["Si", 0.0, 0.3333, 0.4201], ["C", 1.0, 0.5, 0.4069], ["C", 0.1667, 0.8333, 0.4069], ["C", 0.0, 0.0, 0.4069], ["C", 0.1667, 0.3333, 0.4069], ["C", 0.3333, 0.6667, 0.4069], ["C", 0.3333, 0.1667, 0.4069], ["C", 0.5, 0.5, 0.4069], ["C", 0.6667, 0.8333, 0.4069], ["C", 0.5, 1.0, 0.4069], ["C", 0.6667, 0.3333, 0.4069], ["C", 0.8333, 0.6667, 0.4069], ["C", 0.8333, 0.1667, 0.4069], ["Si", 1.0, 0.5, 0.3669], ["Si", 0.1667, 0.8333, 0.3669], ["Si", 0.0, 0.0, 0.3669], ["Si", 0.1667, 0.3333, 0.3669], ["Si", 0.3333, 0.6667, 0.3669], ["Si", 0.3333, 0.1667, 0.3669], ["Si", 0.5, 0.5, 0.3669], ["Si", 0.6667, 0.8333, 0.3669], ["Si", 0.5, 1.0, 0.3669], ["Si", 0.6667, 0.3333, 0.3669], ["Si", 0.8333, 0.6667, 0.3669], ["Si", 0.8333, 0.1667, 0.3669], ["C", 0.1667, 0.6667, 0.3535], ["C", 0.3333, 0.0, 0.3535], ["C", 0.1667, 0.1667, 0.3535], ["C", 0.3333, 0.5, 0.3535], ["C", 0.5, 0.8333, 0.3535], ["C", 0.5, 0.3333, 0.3535], ["C", 0.6667, 0.6667, 0.3535], ["C", 0.8333, 0.0, 0.3535], ["C", 0.6667, 0.1667, 0.3535], ["C", 0.8333, 0.5, 0.3535], ["C", 0.0, 0.8333, 0.3535], ["C", 0.0, 0.3333, 0.3535], ["H", 0.1667, 0.6667, 0.3309], ["H", 0.3333, 0.0, 0.3309], ["H", 0.1667, 0.1667, 0.3309], ["H", 0.3333, 0.5, 0.3309], ["H", 0.5, 0.8333, 0.3309], ["H", 0.5, 0.3333, 0.3309], ["H", 0.6667, 0.6667, 0.3309], ["H", 0.8333, 0.0, 0.3309], ["H", 0.6667, 0.1667, 0.3309], ["H", 0.8333, 0.5, 0.3309], ["H", 0.0, 0.8333, 0.3309], ["H", 0.0, 0.3333, 0.3309], ["Si", 0.0004, 0.5031, 0.9997], ["Si", 0.1712, 0.8402, 0.9984], ["Si", 0.0028, 0.0037, 0.0], ["Si", 0.1676, 0.3357, 0.0002], ["Si", 0.3333, 0.6638, 0.9979], ["Si", 0.3351, 0.1714, 0.0003], ["Si", 0.5072, 0.5051, 0.9977], ["Si", 0.6636, 0.8377, 0.9972], ["Si", 0.5013, 0.0105, 0.9991], ["Si", 0.6684, 0.3352, 0.009], ["Si", 0.8349, 0.6755, 0.9978], ["Si", 0.8365, 0.1703, 0.9992], ["C", 0.1677, 0.6701, 0.0117], ["C", 0.3343, 0.005, 0.0137], ["C", 0.1682, 0.1702, 0.0138], ["C", 0.3375, 0.5004, 0.0125], ["C", 0.4981, 0.8376, 0.0119], ["C", 0.5018, 0.3365, 0.0135], ["C", 0.6684, 0.6725, 0.0121], ["C", 0.8337, 0.0025, 0.0121], ["C", 0.6714, 0.1697, 0.0142], ["C", 0.8343, 0.5061, 0.0128], ["C", 0.0023, 0.8359, 0.0128], ["C", 0.0009, 0.3369, 0.0137], ["Si", 0.1676, 0.6677, 0.0524], ["Si", 0.3327, 0.9998, 0.0531], ["Si", 0.1665, 0.1669, 0.0533], ["Si", 0.3346, 0.5007, 0.0526], ["Si", 0.4992, 0.8334, 0.0522], ["Si", 0.4991, 0.3339, 0.0541], ["Si", 0.6668, 0.6686, 0.0523], ["Si", 0.8333, 0.0, 0.0525], ["Si", 0.6675, 0.1658, 0.0543], ["Si", 0.8345, 0.5023, 0.0539], ["Si", 0.0003, 0.8339, 0.0527], ["Si", 0.0007, 0.3338, 0.0532], ["C", 0.1667, 0.5, 0.0665], ["C", 0.3333, 0.8333, 0.0665], ["C", 0.1667, 1.0, 0.0665], ["C", 0.3333, 0.3333, 0.0665], ["C", 0.5, 0.6667, 0.0665], ["C", 0.5, 0.1667, 0.0665], ["C", 0.6667, 0.5, 0.0665], ["C", 0.8333, 0.8333, 0.0665], ["C", 0.6667, 1.0, 0.0665], ["C", 0.8333, 0.3333, 0.0665], ["C", 0.0, 0.6667, 0.0665], ["C", 0.0, 0.1667, 0.0665], ["Si", 0.1667, 0.5, 0.1066], ["Si", 0.3333, 0.8333, 0.1066], ["Si", 0.1667, 1.0, 0.1066], ["Si", 0.3333, 0.3333, 0.1066], ["Si", 0.5, 0.6667, 0.1066], ["Si", 0.5, 0.1667, 0.1066], ["Si", 0.6667, 0.5, 0.1066], ["Si", 0.8333, 0.8333, 0.1066], ["Si", 0.6667, 1.0, 0.1066], ["Si", 0.8333, 0.3333, 0.1066], ["Si", 0.0, 0.6667, 0.1066], ["Si", 0.0, 0.1667, 0.1066], ["C", 0.1667, 0.6667, 0.1199], ["C", 0.3333, 0.0, 0.1199], ["C", 0.1667, 0.1667, 0.1199], ["C", 0.3333, 0.5, 0.1199], ["C", 0.5, 0.8333, 0.1199], ["C", 0.5, 0.3333, 0.1199], ["C", 0.6667, 0.6667, 0.1199], ["C", 0.8333, 0.0, 0.1199], ["C", 0.6667, 0.1667, 0.1199], ["C", 0.8333, 0.5, 0.1199], ["C", 0.0, 0.8333, 0.1199], ["C", 0.0, 0.3333, 0.1199], ["Si", 0.1667, 0.6667, 0.1599], ["Si", 0.3333, 0.0, 0.1599], ["Si", 0.1667, 0.1667, 0.1599], ["Si", 0.3333, 0.5, 0.1599], ["Si", 0.5, 0.8333, 0.1599], ["Si", 0.5, 0.3333, 0.1599], ["Si", 0.6667, 0.6667, 0.1599], ["Si", 0.8333, 0.0, 0.1599], ["Si", 0.6667, 0.1667, 0.1599], ["Si", 0.8333, 0.5, 0.1599], ["Si", 0.0, 0.8333, 0.1599], ["Si", 0.0, 0.3333, 0.1599], ["C", 1.0, 0.5, 0.1731], ["C", 0.1667, 0.8333, 0.1731], ["C", 0.0, 0.0, 0.1731], ["C", 0.1667, 0.3333, 0.1731], ["C", 0.3333, 0.6667, 0.1731], ["C", 0.3333, 0.1667, 0.1731], ["C", 0.5, 0.5, 0.1731], ["C", 0.6667, 0.8333, 0.1731], ["C", 0.5, 1.0, 0.1731], ["C", 0.6667, 0.3333, 0.1731], ["C", 0.8333, 0.6667, 0.1731], ["C", 0.8333, 0.1667, 0.1731], ["Si", 1.0, 0.5, 0.2132], ["Si", 0.1667, 0.8333, 0.2132], ["Si", 0.0, 0.0, 0.2132], ["Si", 0.1667, 0.3333, 0.2132], ["Si", 0.3333, 0.6667, 0.2132], ["Si", 0.3333, 0.1667, 0.2132], ["Si", 0.5, 0.5, 0.2132], ["Si", 0.6667, 0.8333, 0.2132], ["Si", 0.5, 1.0, 0.2132], ["Si", 0.6667, 0.3333, 0.2132], ["Si", 0.8333, 0.6667, 0.2132], ["Si", 0.8333, 0.1667, 0.2132], ["C", 0.1667, 0.6667, 0.2265], ["C", 0.3333, 0.0, 0.2265], ["C", 0.1667, 0.1667, 0.2265], ["C", 0.3333, 0.5, 0.2265], ["C", 0.5, 0.8333, 0.2265], ["C", 0.5, 0.3333, 0.2265], ["C", 0.6667, 0.6667, 0.2265], ["C", 0.8333, 0.0, 0.2265], ["C", 0.6667, 0.1667, 0.2265], ["C", 0.8333, 0.5, 0.2265], ["C", 0.0, 0.8333, 0.2265], ["C", 0.0, 0.3333, 0.2265], ["H", 0.1667, 0.6667, 0.2492], ["H", 0.3333, 0.0, 0.2492], ["H", 0.1667, 0.1667, 0.2492], ["H", 0.3333, 0.5, 0.2492], ["H", 0.5, 0.8333, 0.2492], ["H", 0.5, 0.3333, 0.2492], ["H", 0.6667, 0.6667, 0.2492], ["H", 0.8333, 0.0, 0.2492], ["H", 0.6667, 0.1667, 0.2492], ["H", 0.8333, 0.5, 0.2492], ["H", 0.0, 0.8333, 0.2492], ["H", 0.0, 0.3333, 0.2492], ["O", 0.5541, 0.6847, 0.8726], ["O", 0.8136, 0.2162, 0.7004], ["O", 0.6193, 0.8814, 0.715], ["Al", 0.9973, 0.885, 0.719], ["Al", 0.2056, 0.4819, 0.7878], ["Al", 0.192, 0.753, 0.8094], ["O", 0.7808, 0.6834, 0.7892], ["O", 0.5579, 0.4503, 0.7395], ["Al", 0.6713, 0.2546, 0.6973], ["O", 0.0902, 0.8285, 0.6965], ["O", 0.7881, 0.616, 0.8502], ["O", 0.0346, 0.4371, 0.7733], ["Al", 0.5963, 0.3152, 0.7522], ["Al", 0.4243, 0.0161, 0.8411], ["O", 0.2983, 0.7317, 0.7168], ["O", 0.3276, 0.6455, 0.964], ["O", 0.5684, 0.1828, 0.6643], ["Al", 0.4501, 0.5331, 0.7436], ["Ba", 0.3452, 0.4321, 0.9257], ["O", 0.3298, 0.1785, 0.9659], ["O", 0.2987, 0.9733, 0.8701], ["O", 0.2422, 0.6575, 0.8942], ["O", 0.9225, 0.128, 0.8253], ["O", 0.6594, 0.8438, 0.963], ["Al", 0.8272, 0.0224, 0.6329], ["O", 0.4044, 0.878, 0.6738], ["O", 0.7885, 0.9593, 0.8672], ["Al", 0.9984, 0.3399, 0.952], ["Al", 0.6253, 0.7033, 0.7959], ["Al", 0.8176, 0.0616, 0.6893], ["O", 0.5064, 0.5333, 0.6133], ["O", 0.9994, 0.0117, 0.6146], ["O", 0.694, 0.1206, 0.7913], ["Ba", 0.7187, 0.4418, 0.9361], ["O", 0.1488, 0.332, 0.9655], ["O", 0.8434, 0.1852, 0.9647], ["Al", 0.502, 0.2768, 0.641], ["Al", 0.5206, 0.69, 0.6278], ["Al", 0.6008, 0.5568, 0.8635], ["O", 0.282, 0.6661, 0.7971], ["O", 0.4653, 0.8823, 0.8566], ["O", 0.021, 0.007, 0.9654], ["Al", 0.6115, 0.8404, 0.8537], ["Ba", 0.4599, 0.9257, 0.757], ["Al", 0.9636, 0.8271, 0.784], ["O", 0.7508, 0.4477, 0.6975], ["O", 0.029, 0.6953, 0.7892], ["O", 0.347, 0.1694, 0.6147], ["O", 0.8373, 0.6736, 0.9635], ["Ba", 0.0881, 0.4356, 0.7167], ["O", 0.2225, 0.42, 0.6647], ["O", 0.1988, 0.1262, 0.6587], ["O", 0.9523, 0.1318, 0.6607], ["Al", 0.088, 0.2759, 0.8408], ["Ba", 0.8795, 0.5772, 0.6512], ["O", 0.8107, 0.731, 0.7264], ["O", 0.5647, 0.4436, 0.8918], ["Al", 0.7871, 0.0302, 0.7989], ["O", 0.5659, 0.5478, 0.8217], ["O", 0.2052, 0.364, 0.8137], ["O", 0.9957, 0.8676, 0.8714], ["O", 0.5605, 0.1835, 0.7277], ["Ba", 0.2397, 0.1685, 0.7872], ["Al", 0.9464, 0.9816, 0.8462], ["O", 0.0312, 0.5041, 0.6158], ["Al", 0.0697, 0.5004, 0.891], ["Al", 0.54, 0.0111, 0.6521], ["Al", 0.2217, 0.7795, 0.6879], ["Al", 0.7421, 0.5457, 0.7258], ["O", 0.6484, 0.3445, 0.6161], ["O", 0.048, 0.3853, 0.8614], ["O", 0.8996, 0.9828, 0.7118], ["O", 0.9437, 0.5624, 0.8901], ["O", 0.792, 0.4594, 0.753], ["Al", 0.7338, 0.5527, 0.816], ["Al", 0.2778, 0.7868, 0.8693], ["O", 0.0007, 0.9309, 0.8144], ["Ba", 0.7902, 0.2045, 0.8757], ["O", 0.121, 0.1393, 0.8588], ["O", 0.6771, 0.8469, 0.6136], ["O", 0.1631, 0.8664, 0.6158], ["Al", 0.9625, 0.6883, 0.8647], ["O", 0.5, 0.9976, 0.6161], ["O", 0.141, 0.6204, 0.6666], ["O", 0.1852, 0.868, 0.9638], ["O", 0.5612, 0.6987, 0.7614], ["O", 0.0053, 0.359, 0.9157], ["O", 0.791, 0.4263, 0.8087], ["O", 0.5205, 0.2485, 0.7848], ["O", 0.5156, 0.0484, 0.9662], ["Al", 0.1659, 0.0232, 0.8803], ["O", 0.5211, 0.4906, 0.964], ["O", 0.4872, 0.395, 0.6637], ["O", 0.8311, 0.6927, 0.6137], ["O", 0.4177, 0.5653, 0.7091], ["O", 0.3215, 0.9424, 0.8103], ["Al", 0.1327, 0.2402, 0.6497], ["O", 0.9808, 0.4847, 0.9654], ["Al", 0.4111, 0.492, 0.6751], ["Al", 0.6482, 0.2385, 0.8067], ["Al", 0.1845, 0.0249, 0.9511], ["Ba", 0.8328, 0.8581, 0.9278], ["O", 0.0647, 0.9268, 0.7542], ["Al", 0.4586, 0.7598, 0.6958], ["Ba", 0.4377, 0.8524, 0.9344], ["O", 0.8087, 0.947, 0.7691], ["O", 0.2848, 0.4308, 0.76], ["O", 0.5811, 0.1808, 0.8407], ["O", 0.4925, 0.6773, 0.6636], ["O", 0.6543, 0.8546, 0.8166], ["O", 0.8293, 0.1583, 0.6127], ["Al", 0.9226, 0.5047, 0.78], ["Al", 0.1795, 0.5334, 0.6385], ["O", 0.1743, 0.0542, 0.9155], ["Al", 0.1694, 0.0221, 0.6295], ["Al", 0.7428, 0.8578, 0.7365], ["O", 0.1614, 0.3344, 0.6158], ["O", 0.6891, 0.984, 0.6599], ["O", 0.34, 0.6588, 0.6159], ["O", 0.1256, 0.7137, 0.8455]]}, "structure_after_r2scan": {"lattice_angstrom": [[9.228, 5.328, 0.0], [-9.228, 5.328, 0.0], [0.0, 0.0, 47.246]], "sites_fractional": [["Si", 0.0031, 0.4982, 0.5809], ["Si", 0.1655, 0.8365, 0.581], ["Si", 0.9984, 0.999, 0.5788], ["Si", 0.1637, 0.3307, 0.5806], ["Si", 0.3316, 0.6638, 0.5799], ["Si", 0.3396, 0.1682, 0.5792], ["Si", 0.5009, 0.5033, 0.5793], ["Si", 0.6698, 0.8336, 0.5778], ["Si", 0.5002, 0.998, 0.5818], ["Si", 0.665, 0.3344, 0.5817], ["Si", 0.8333, 0.6703, 0.5811], ["Si", 0.8313, 0.1667, 0.5793], ["C", 0.1675, 0.6691, 0.568], ["C", 0.3352, 0.9994, 0.5671], ["C", 0.1689, 0.1664, 0.5676], ["C", 0.3299, 0.4974, 0.5667], ["C", 0.4995, 0.8315, 0.5674], ["C", 0.5013, 0.3362, 0.5669], ["C", 0.6672, 0.6671, 0.5656], ["C", 0.834, 0.0007, 0.5659], ["C", 0.6642, 0.1669, 0.5676], ["C", 0.8349, 0.5001, 0.5687], ["C", 0.0005, 0.8343, 0.5664], ["C", 0.9997, 0.332, 0.5665], ["Si", 0.1668, 0.6674, 0.5272], ["Si", 0.3338, 0.9997, 0.527], ["Si", 0.1672, 0.1668, 0.5269], ["Si", 0.3323, 0.4993, 0.5268], ["Si", 0.4994, 0.8328, 0.5269], ["Si", 0.5004, 0.3338, 0.5268], ["Si", 0.6669, 0.6666, 0.5264], ["Si", 0.8335, 0.9997, 0.5262], ["Si", 0.6658, 0.1669, 0.5273], ["Si", 0.8335, 0.4996, 0.5278], ["Si", 1.0, 0.8333, 0.5268], ["Si", 0.9998, 0.3332, 0.5268], ["C", 0.1667, 0.5, 0.5135], ["C", 0.3333, 0.8333, 0.5135], ["C", 0.1667, 1.0, 0.5135], ["C", 0.3333, 0.3333, 0.5135], ["C", 0.5, 0.6667, 0.5135], ["C", 0.5, 0.1667, 0.5135], ["C", 0.6667, 0.5, 0.5135], ["C", 0.8333, 0.8333, 0.5135], ["C", 0.6667, 1.0, 0.5135], ["C", 0.8333, 0.3333, 0.5135], ["C", 0.0, 0.6667, 0.5135], ["C", 0.0, 0.1667, 0.5135], ["Si", 0.1667, 0.5, 0.4734], ["Si", 0.3333, 0.8333, 0.4734], ["Si", 0.1667, 1.0, 0.4734], ["Si", 0.3333, 0.3333, 0.4734], ["Si", 0.5, 0.6667, 0.4734], ["Si", 0.5, 0.1667, 0.4734], ["Si", 0.6667, 0.5, 0.4734], ["Si", 0.8333, 0.8333, 0.4734], ["Si", 0.6667, 1.0, 0.4734], ["Si", 0.8333, 0.3333, 0.4734], ["Si", 0.0, 0.6667, 0.4734], ["Si", 0.0, 0.1667, 0.4734], ["C", 0.1667, 0.6667, 0.4601], ["C", 0.3333, 0.0, 0.4601], ["C", 0.1667, 0.1667, 0.4601], ["C", 0.3333, 0.5, 0.4601], ["C", 0.5, 0.8333, 0.4601], ["C", 0.5, 0.3333, 0.4601], ["C", 0.6667, 0.6667, 0.4601], ["C", 0.8333, 0.0, 0.4601], ["C", 0.6667, 0.1667, 0.4601], ["C", 0.8333, 0.5, 0.4601], ["C", 0.0, 0.8333, 0.4601], ["C", 0.0, 0.3333, 0.4601], ["Si", 0.1667, 0.6667, 0.4201], ["Si", 0.3333, 0.0, 0.4201], ["Si", 0.1667, 0.1667, 0.4201], ["Si", 0.3333, 0.5, 0.4201], ["Si", 0.5, 0.8333, 0.4201], ["Si", 0.5, 0.3333, 0.4201], ["Si", 0.6667, 0.6667, 0.4201], ["Si", 0.8333, 0.0, 0.4201], ["Si", 0.6667, 0.1667, 0.4201], ["Si", 0.8333, 0.5, 0.4201], ["Si", 0.0, 0.8333, 0.4201], ["Si", 0.0, 0.3333, 0.4201], ["C", 1.0, 0.5, 0.4069], ["C", 0.1667, 0.8333, 0.4069], ["C", 0.0, 0.0, 0.4069], ["C", 0.1667, 0.3333, 0.4069], ["C", 0.3333, 0.6667, 0.4069], ["C", 0.3333, 0.1667, 0.4069], ["C", 0.5, 0.5, 0.4069], ["C", 0.6667, 0.8333, 0.4069], ["C", 0.5, 1.0, 0.4069], ["C", 0.6667, 0.3333, 0.4069], ["C", 0.8333, 0.6667, 0.4069], ["C", 0.8333, 0.1667, 0.4069], ["Si", 1.0, 0.5, 0.3669], ["Si", 0.1667, 0.8333, 0.3669], ["Si", 0.0, 0.0, 0.3669], ["Si", 0.1667, 0.3333, 0.3669], ["Si", 0.3333, 0.6667, 0.3669], ["Si", 0.3333, 0.1667, 0.3669], ["Si", 0.5, 0.5, 0.3669], ["Si", 0.6667, 0.8333, 0.3669], ["Si", 0.5, 1.0, 0.3669], ["Si", 0.6667, 0.3333, 0.3669], ["Si", 0.8333, 0.6667, 0.3669], ["Si", 0.8333, 0.1667, 0.3669], ["C", 0.1667, 0.6667, 0.3535], ["C", 0.3333, 0.0, 0.3535], ["C", 0.1667, 0.1667, 0.3535], ["C", 0.3333, 0.5, 0.3535], ["C", 0.5, 0.8333, 0.3535], ["C", 0.5, 0.3333, 0.3535], ["C", 0.6667, 0.6667, 0.3535], ["C", 0.8333, 0.0, 0.3535], ["C", 0.6667, 0.1667, 0.3535], ["C", 0.8333, 0.5, 0.3535], ["C", 0.0, 0.8333, 0.3535], ["C", 0.0, 0.3333, 0.3535], ["H", 0.1667, 0.6667, 0.3309], ["H", 0.3333, 0.0, 0.3309], ["H", 0.1667, 0.1667, 0.3309], ["H", 0.3333, 0.5, 0.3309], ["H", 0.5, 0.8333, 0.3309], ["H", 0.5, 0.3333, 0.3309], ["H", 0.6667, 0.6667, 0.3309], ["H", 0.8333, 0.0, 0.3309], ["H", 0.6667, 0.1667, 0.3309], ["H", 0.8333, 0.5, 0.3309], ["H", 0.0, 0.8333, 0.3309], ["H", 0.0, 0.3333, 0.3309], ["Si", 0.9987, 0.4984, 0.9997], ["Si", 0.1687, 0.8352, 0.9989], ["Si", 0.001, 0.9999, 0.0001], ["Si", 0.166, 0.3325, 0.0006], ["Si", 0.331, 0.6609, 0.9986], ["Si", 0.3323, 0.1668, 0.0002], ["Si", 0.5048, 0.5016, 0.9978], ["Si", 0.6621, 0.8336, 0.9975], ["Si", 0.4989, 0.0051, 0.999], ["Si", 0.6662, 0.3314, 0.0091], ["Si", 0.833, 0.6706, 0.9982], ["Si", 0.8336, 0.1656, 0.9999], ["C", 0.1651, 0.6661, 0.012], ["C", 0.3328, 0.0015, 0.0135], ["C", 0.1665, 0.167, 0.0137], ["C", 0.3359, 0.4976, 0.0127], ["C", 0.497, 0.8342, 0.012], ["C", 0.4994, 0.3329, 0.0133], ["C", 0.6667, 0.6688, 0.0122], ["C", 0.8323, 0.9987, 0.0122], ["C", 0.6683, 0.1656, 0.0141], ["C", 0.8329, 0.502, 0.0128], ["C", 0.0004, 0.8325, 0.0129], ["C", 0.9994, 0.3334, 0.0139], ["Si", 0.1669, 0.6668, 0.0525], ["Si", 0.3325, 0.9993, 0.053], ["Si", 0.1662, 0.1662, 0.0533], ["Si", 0.3344, 0.5001, 0.0526], ["Si", 0.4989, 0.8329, 0.0522], ["Si", 0.4987, 0.3331, 0.0541], ["Si", 0.6664, 0.6679, 0.0523], ["Si", 0.8333, 0.9994, 0.0526], ["Si", 0.6669, 0.1654, 0.0543], ["Si", 0.834, 0.5013, 0.0539], ["Si", 0.9998, 0.8332, 0.0527], ["Si", 0.0004, 0.3333, 0.0533], ["C", 0.1667, 0.5, 0.0665], ["C", 0.3333, 0.8333, 0.0665], ["C", 0.1667, 1.0, 0.0665], ["C", 0.3333, 0.3333, 0.0665], ["C", 0.5, 0.6667, 0.0665], ["C", 0.5, 0.1667, 0.0665], ["C", 0.6667, 0.5, 0.0665], ["C", 0.8333, 0.8333, 0.0665], ["C", 0.6667, 1.0, 0.0665], ["C", 0.8333, 0.3333, 0.0665], ["C", 0.0, 0.6667, 0.0665], ["C", 0.0, 0.1667, 0.0665], ["Si", 0.1667, 0.5, 0.1066], ["Si", 0.3333, 0.8333, 0.1066], ["Si", 0.1667, 1.0, 0.1066], ["Si", 0.3333, 0.3333, 0.1066], ["Si", 0.5, 0.6667, 0.1066], ["Si", 0.5, 0.1667, 0.1066], ["Si", 0.6667, 0.5, 0.1066], ["Si", 0.8333, 0.8333, 0.1066], ["Si", 0.6667, 1.0, 0.1066], ["Si", 0.8333, 0.3333, 0.1066], ["Si", 0.0, 0.6667, 0.1066], ["Si", 0.0, 0.1667, 0.1066], ["C", 0.1667, 0.6667, 0.1199], ["C", 0.3333, 0.0, 0.1199], ["C", 0.1667, 0.1667, 0.1199], ["C", 0.3333, 0.5, 0.1199], ["C", 0.5, 0.8333, 0.1199], ["C", 0.5, 0.3333, 0.1199], ["C", 0.6667, 0.6667, 0.1199], ["C", 0.8333, 0.0, 0.1199], ["C", 0.6667, 0.1667, 0.1199], ["C", 0.8333, 0.5, 0.1199], ["C", 0.0, 0.8333, 0.1199], ["C", 0.0, 0.3333, 0.1199], ["Si", 0.1667, 0.6667, 0.1599], ["Si", 0.3333, 0.0, 0.1599], ["Si", 0.1667, 0.1667, 0.1599], ["Si", 0.3333, 0.5, 0.1599], ["Si", 0.5, 0.8333, 0.1599], ["Si", 0.5, 0.3333, 0.1599], ["Si", 0.6667, 0.6667, 0.1599], ["Si", 0.8333, 0.0, 0.1599], ["Si", 0.6667, 0.1667, 0.1599], ["Si", 0.8333, 0.5, 0.1599], ["Si", 0.0, 0.8333, 0.1599], ["Si", 0.0, 0.3333, 0.1599], ["C", 1.0, 0.5, 0.1731], ["C", 0.1667, 0.8333, 0.1731], ["C", 0.0, 0.0, 0.1731], ["C", 0.1667, 0.3333, 0.1731], ["C", 0.3333, 0.6667, 0.1731], ["C", 0.3333, 0.1667, 0.1731], ["C", 0.5, 0.5, 0.1731], ["C", 0.6667, 0.8333, 0.1731], ["C", 0.5, 1.0, 0.1731], ["C", 0.6667, 0.3333, 0.1731], ["C", 0.8333, 0.6667, 0.1731], ["C", 0.8333, 0.1667, 0.1731], ["Si", 1.0, 0.5, 0.2132], ["Si", 0.1667, 0.8333, 0.2132], ["Si", 0.0, 0.0, 0.2132], ["Si", 0.1667, 0.3333, 0.2132], ["Si", 0.3333, 0.6667, 0.2132], ["Si", 0.3333, 0.1667, 0.2132], ["Si", 0.5, 0.5, 0.2132], ["Si", 0.6667, 0.8333, 0.2132], ["Si", 0.5, 1.0, 0.2132], ["Si", 0.6667, 0.3333, 0.2132], ["Si", 0.8333, 0.6667, 0.2132], ["Si", 0.8333, 0.1667, 0.2132], ["C", 0.1667, 0.6667, 0.2265], ["C", 0.3333, 0.0, 0.2265], ["C", 0.1667, 0.1667, 0.2265], ["C", 0.3333, 0.5, 0.2265], ["C", 0.5, 0.8333, 0.2265], ["C", 0.5, 0.3333, 0.2265], ["C", 0.6667, 0.6667, 0.2265], ["C", 0.8333, 0.0, 0.2265], ["C", 0.6667, 0.1667, 0.2265], ["C", 0.8333, 0.5, 0.2265], ["C", 0.0, 0.8333, 0.2265], ["C", 0.0, 0.3333, 0.2265], ["H", 0.1667, 0.6667, 0.2492], ["H", 0.3333, 0.0, 0.2492], ["H", 0.1667, 0.1667, 0.2492], ["H", 0.3333, 0.5, 0.2492], ["H", 0.5, 0.8333, 0.2492], ["H", 0.5, 0.3333, 0.2492], ["H", 0.6667, 0.6667, 0.2492], ["H", 0.8333, 0.0, 0.2492], ["H", 0.6667, 0.1667, 0.2492], ["H", 0.8333, 0.5, 0.2492], ["H", 0.0, 0.8333, 0.2492], ["H", 0.0, 0.3333, 0.2492], ["O", 0.5376, 0.6403, 0.8734], ["O", 0.8029, 0.1861, 0.7019], ["O", 0.6028, 0.8427, 0.7167], ["Al", 0.9832, 0.8467, 0.7189], ["Al", 0.1795, 0.4347, 0.7864], ["Al", 0.1663, 0.7076, 0.8096], ["O", 0.7519, 0.6353, 0.79], ["O", 0.5362, 0.411, 0.739], ["Al", 0.6603, 0.2241, 0.6975], ["O", 0.0792, 0.7963, 0.6963], ["O", 0.7727, 0.5733, 0.8507], ["O", 0.0093, 0.3922, 0.7721], ["Al", 0.5744, 0.2756, 0.7518], ["Al", 0.4036, 0.9719, 0.8409], ["O", 0.2855, 0.7001, 0.7162], ["O", 0.3226, 0.6417, 0.9648], ["O", 0.5602, 0.1587, 0.6642], ["Al", 0.4247, 0.4902, 0.7438], ["Ba", 0.3369, 0.3925, 0.9261], ["O", 0.324, 0.1693, 0.9655], ["O", 0.2798, 0.9301, 0.8705], ["O", 0.2283, 0.6175, 0.8944], ["O", 0.8993, 0.0819, 0.8259], ["O", 0.6575, 0.8369, 0.9633], ["Al", 0.8214, 0.0113, 0.6323], ["O", 0.3968, 0.8513, 0.6737], ["O", 0.7686, 0.9206, 0.869], ["Al", 0.9939, 0.3277, 0.9525], ["Al", 0.5931, 0.6473, 0.7982], ["Al", 0.8159, 0.0414, 0.6886], ["O", 0.5042, 0.5242, 0.6134], ["O", 0.0001, 0.0083, 0.6146], ["O", 0.6679, 0.0674, 0.7928], ["Ba", 0.7186, 0.4271, 0.938], ["O", 0.1469, 0.3263, 0.966], ["O", 0.8378, 0.1772, 0.9654], ["Al", 0.5007, 0.2584, 0.6407], ["Al", 0.5169, 0.6787, 0.628], ["Al", 0.5853, 0.5129, 0.8644], ["O", 0.2514, 0.6169, 0.797], ["O", 0.4467, 0.8395, 0.8566], ["O", 0.0184, 0.9995, 0.9653], ["Al", 0.5937, 0.7976, 0.8553], ["Ba", 0.4417, 0.8767, 0.7583], ["Al", 0.9336, 0.7807, 0.7845], ["O", 0.7428, 0.417, 0.6978], ["O", 0.0012, 0.6493, 0.7901], ["O", 0.3435, 0.1606, 0.6149], ["O", 0.8347, 0.6642, 0.9639], ["Ba", 0.0745, 0.4069, 0.7151], ["O", 0.2189, 0.3991, 0.6649], ["O", 0.1912, 0.1083, 0.6591], ["O", 0.9476, 0.1177, 0.6606], ["Al", 0.0656, 0.2314, 0.8404], ["Ba", 0.8692, 0.5536, 0.6505], ["O", 0.7928, 0.6961, 0.7261], ["O", 0.5554, 0.402, 0.8929], ["Al", 0.7645, 0.9797, 0.7997], ["O", 0.5445, 0.4947, 0.824], ["O", 0.1785, 0.3167, 0.8125], ["O", 0.9787, 0.8277, 0.8728], ["O", 0.5453, 0.1471, 0.7271], ["Ba", 0.2146, 0.1214, 0.7869], ["Al", 0.9243, 0.9387, 0.8471], ["O", 0.0272, 0.4965, 0.6152], ["Al", 0.0562, 0.4617, 0.8907], ["Al", 0.5308, 0.9874, 0.652], ["Al", 0.2126, 0.7504, 0.6871], ["Al", 0.7213, 0.5089, 0.7256], ["O", 0.647, 0.3332, 0.6162], ["O", 0.0279, 0.3418, 0.8614], ["O", 0.891, 0.953, 0.7109], ["O", 0.9283, 0.5218, 0.8905], ["O", 0.7681, 0.4221, 0.7534], ["Al", 0.7148, 0.5061, 0.8167], ["Al", 0.2607, 0.7447, 0.8695], ["O", 0.9727, 0.8827, 0.8153], ["Ba", 0.7691, 0.1747, 0.8762], ["O", 0.1024, 0.0974, 0.8584], ["O", 0.673, 0.838, 0.6138], ["O", 0.1619, 0.8568, 0.6156], ["Al", 0.9461, 0.6489, 0.8654], ["O", 0.4958, 0.9868, 0.6161], ["O", 0.1317, 0.5918, 0.666], ["O", 0.1812, 0.8579, 0.9642], ["O", 0.5152, 0.6407, 0.7659], ["O", 0.9932, 0.3254, 0.9161], ["O", 0.7692, 0.3782, 0.8087], ["O", 0.4993, 0.2031, 0.7842], ["O", 0.5119, 0.0358, 0.9656], ["Al", 0.1504, 0.9859, 0.8803], ["O", 0.5175, 0.4845, 0.964], ["O", 0.4864, 0.375, 0.664], ["O", 0.8317, 0.6867, 0.6144], ["O", 0.407, 0.5359, 0.7092], ["O", 0.2981, 0.8964, 0.8105], ["Al", 0.1276, 0.2234, 0.6489], ["O", 0.9782, 0.4751, 0.9653], ["Al", 0.406, 0.4688, 0.6747], ["Al", 0.6249, 0.1911, 0.8063], ["Al", 0.1797, 0.012, 0.951], ["Ba", 0.8283, 0.8419, 0.9288], ["O", 0.0394, 0.8801, 0.7548], ["Al", 0.447, 0.7287, 0.6961], ["Ba", 0.4332, 0.8353, 0.9344], ["O", 0.7885, 0.9016, 0.7693], ["O", 0.2535, 0.3801, 0.758], ["O", 0.5568, 0.1388, 0.8405], ["O", 0.4896, 0.6558, 0.664], ["O", 0.6374, 0.8057, 0.8183], ["O", 0.8271, 0.1511, 0.6131], ["Al", 0.8991, 0.4602, 0.7797], ["Al", 0.1731, 0.5107, 0.6368], ["O", 0.1674, 0.0316, 0.9151], ["Al", 0.1667, 0.0098, 0.6293], ["Al", 0.7403, 0.8344, 0.7349], ["O", 0.1569, 0.332, 0.616], ["O", 0.6837, 0.965, 0.6602], ["O", 0.3378, 0.6498, 0.6161], ["O", 0.1066, 0.6716, 0.8461]]}, "definitions": "The barrier for holes is the channel's valence edge less the insulator's, and that for electrons is the insulator's conduction edge less the channel's. By our own rule, the glass's valence edge passes over one filled level for every 20 anions, which in oxides usually puts it 0.2 to 0.7 eV under the highest, and with nitrogen can put it further. Its conduction edge passes over up to as many empty levels that are spread over fewer than ten atoms.", "run_times": ["r²SCAN and HSE06 on the channel's crystal (8 atoms): 8 s on 16 vCPUs (Intel Xeon).", "melt, quench and vibrations of the glass with PET-MAD, 6 runs (120 atoms): 1,482 to 2,731 s each on 4 vCPUs (AMD EPYC, Intel Xeon).", "r²SCAN relaxation of the glass in the DFT code, 6 runs (120 atoms): 84 to 347 s each on 16 vCPUs (AMD EPYC, Intel Xeon).", "levels of the glass in the DFT code, once with HSE06 and twice with dielectric-dependent PBE0, 6 runs (120 atoms): 211 to 323 s each on 16 vCPUs (AMD EPYC).", "melt and quench of the insulator on the channel with PET-MAD, 10 runs (288 atoms): 716 to 3,386 s each on 16 vCPUs (AMD EPYC, Intel Xeon).", "r²SCAN relaxation of the stack in the DFT code, 10 runs (384 atoms): 146 to 328 s each on 16 vCPUs (AMD EPYC, Intel Xeon)."]}